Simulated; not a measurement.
{"formula": "SmNbO4", "space_group": "C2/c", "property": "the electronic and static permittivities, Born charges and optical vibrations at Γ", "method": {"name": "the dielectric response, starting from the crystal as relaxed in B3LYP", "program": "our DFT code", "run_in": "B3LYP", "as_run": ["Our DFT code calculated the response to a field and the vibrations at Γ by perturbation theory in B3LYP, for the relaxed crystal. The force constants come from a coarser k-mesh than usual, and are corrected by the change that r²SCAN shows between the two."], "by_quantity": ["birefringence: B3LYP, of the electrons alone, at long wavelengths; in size", "refractive index: B3LYP, of the electrons alone, at long wavelengths"], "in_general": "Perturbation theory gives the electronic permittivity and, except in most magnets, the Born charges. Where it can't take the ground state's functional, another stands in. Harmonic vibrations give the ions' part. Against measurements, r²SCAN's electronic permittivity was typically 5% off (HSE06's 2%), at worst 31% high or 66% low, and the top frequency 3%. Across 120 crystals, r²SCAN's static permittivity was typically 4% off below 20, and 21% above. Our DFT code gives the electrons' response and force constants. A repeat uses VASP. Our own scripts take slopes where runs give only forces or Berry phases, impose symmetry and sum rules, find the modes, and apply Gonze and Lee's formulas.", "caveats": ["Our PAW files hold the 4f electrons of Sm in the core, as those of a trivalent ion, so its 4f moments and levels are left out unless a method treats that shell by name."]}, "notes": ["Our DFT code calculated the response to a field and the vibrations at Γ by perturbation theory in B3LYP, for the relaxed crystal. The force constants come from a coarser k-mesh than usual, and are corrected by the change that r²SCAN shows between the two."], "values": {"electronic_permittivity": 4.05, "static_permittivity": 15.7, "refractive_index": 2.012, "birefringence": 0.061, "lowest_optical_vibration_at_Γ_in_cm⁻¹": 105, "highest_vibration_at_Γ_without_the_longitudinal_shift_in_cm⁻¹": 814, "highest_vibration_at_Γ_with_the_longitudinal_shift_in_cm⁻¹": 835}, "structure": {"cell": {"a": 7.51, "b": 11.4, "c": 5.314, "beta": 134.72}, "sites": [["Sm", "4e", 0, 0.1252, 0.25], ["Nb", "4e", 0, 0.6234, 0.25], ["O", "8f", 0.163, 0.2893, 0.6642], ["O", "8f", 0.2491, 0.4617, 0.1657]], "relaxed_in": "B3LYP", "starting_structure": "a calculated one from the Materials Project"}, "notes_on_the_results": {"notes": ["Electronic permittivity ε∞, with the ions held: 3.89 along b, and from 4.11 to 4.14 in the plane of a and c, with a mean of 4.05. Well below the gap and above the vibrations, the mean gives a refractive index of 2.012, and the birefringence is 0.061.", "Born charges in e, as means over directions: Sm +4.34, Nb +5.15, O1 −2.37 (principal values −3.89, −1.82 and −1.40), O2 −2.38 (principal values −3.86, −1.82 and −1.44).", "Static permittivity, with the ions free and the cell held: 12.7 along b, and from 16.5 to 17.8 in the plane of a and c, with a mean of 15.7. Of the 11.6 that the ions add to the mean, 1.99 comes from the vibration at 143 cm⁻¹ (kinetic energy 89% O), 1.95 from that at 212 cm⁻¹ (87% O and 12% Sm) and 1.68 from that at 152 cm⁻¹ (90% O). The polar vibrations' mean frequency, weighted by what each adds and taken over inverse squares, is 193 cm⁻¹.", "Optical vibrations at Γ, without the longitudinal shift, run from 105 to 814 cm⁻¹, and number 33. The lowest one's kinetic energy is 61% Nb, 21% O and 18% Sm, and the highest one's 100% O. With the field that a long polar wave brings, the highest frequency in any direction is 835 cm⁻¹, and that vibration's kinetic energy is 79% O and 20% Nb."]}, "run_times": {"this_calculation": ["Our DFT code, B3LYP DFPT Γ-point phonons with their ground state (12 atoms, 36 k-points): 11 min on 16 vCPUs (AMD EPYC).", "Our DFT code, r²SCAN DFPT Γ-point phonons with their ground state, 2 runs (12 atoms): 44 s (36 k-points) and 92 s (60 k-points) on 16 vCPUs (AMD EPYC).", "Our DFT code, B3LYP single point (12 atoms, 16 k-points): 25 s on 16 vCPUs (AMD EPYC).", "Our DFT code, B3LYP DFPT permittivity and Born charges with their ground state (12 atoms, 16 k-points): 82 s on 16 vCPUs (AMD EPYC).", "Together these used 4.1 vCPU-hours."]}}